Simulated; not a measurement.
{"formula": "SnS", "space_group": "Pnma", "property": "point defect", "of": {"defect": "O on S's site"}, "method": {"name": "r²SCAN+rVV10 supercell at one k-point, searched from several starting structures in PBEsol, corrected for its size, and set against HSE06's band edges", "program": "VASP 6.6.1, with our DFT code for the band edges and the permittivity, and pydefect 0.10.1 for the correction", "known_error": "This sort of defect wasn't checked systematically, but donors' levels deeper than 0.1 eV were 0.4 eV from measured ones on average, and anion vacancies' 0.6 eV; formation energies were 0.5 eV off for Schottky and Frenkel pairs, nearly all in halides, and a like calculation of neutral oxygen vacancies was 0.8 eV off."}, "notes": ["Charges from +2 to −2 were calculated, in a supercell of 48 atoms whose images lie 9.7 Å apart. There, at one mean-value k-point, away from Γ, VASP relaxed 17 defect structures with PBEsol, and then, with r²SCAN+rVV10, the best at each charge that the defect held. A relaxation stops, often at its first step in the second functional, once it is predicted to gain under 4 meV more in the first or 8 meV in the second, and that gain is counted. One that runs out of steps may have up to 50 meV left. The size correction (after Kumagai and Oba) uses a static permittivity of 23 to 33 by axis.", "O₂ is taken as no richer than at 1000 K and 1 bar, and all else is at 0 K.", "An electron that might trap itself beside it wasn't sought. Only the nearest neighbours are listed, so longer bonds may be left out."], "caution": "Some of these results are doubtful; see the notes after them.", "structure": {"cell": {"a": 11.176, "b": 3.956, "c": 4.444}, "sites": [["Sn", "4c", 0.1186, 0.25, 0.1289], ["S", "4c", 0.3501, 0.25, 0.0154]], "relaxed_in": "r²SCAN+rVV10", "starting_structure": "a measured one from the Crystallography Open Database"}, "values": {"host_band_gap_eV": 1.18, "stable_charges": [0], "transition_levels": [], "formation_energy_with_fermi_level_at_valence_band_top_eV": {"0": 0.73, "-1": 2.54, "-2": 3.69}, "formation_energy_with_fermi_level_in_mid_gap_eV": 0.73, "growth_for_these_energies": {"favours_the_defect": "most", "chemical_potentials_from_elements_at_0_K_eV": {"O": -2.93, "S": -1.04}, "in_equilibrium_with": ["elemental Sn", "solid SnO₂ from the Materials Project"]}}, "ground_state": {"method": "r²SCAN+rVV10", "program": "our DFT code", "energy_above_hull_meV_per_atom": 0, "magnetic_order": "none"}, "notes_on_the_results": {"notes": ["Aligned by the mean electrostatic potential, HSE06's valence-band top lies 0.15 eV below r²SCAN+rVV10's, and its conduction-band bottom 0.05 eV above r²SCAN+rVV10's, whose gap is 0.98 eV with the supercell's settings. These values leave out spin–orbit coupling, which narrows the ground state's gap by 0.02 eV. Unless it is said below, a deep level stays put while those edges move, so its depth changes by that edge's shift.", "The defect is neutral at every Fermi level, with no level in the gap. No negative state was found to be stable in the gap (though the crossing (0/−2) lies only 0.30 eV inside the conduction band).", "At a charge of 0, it has 3 Sn at 2.18 to 2.21 Å, where S had 3 Sn at 2.64 Å, and lies 0.6 Å off the site.", "At a charge of −2 it or the atoms near it can rearrange, but the best such structure that was found misses being stable by 0.60 eV where it comes nearest: it has 3 Sn at 2.14 to 2.22 Å, where S had 3 Sn at 2.64 Å, and lies 0.9 Å off the site, and one Sn atom has moved 1.2 Å towards the defect's site.", "With the Fermi level at the valence-band top, the formation energy is 2.97 eV at a charge of +2. By these runs that charge is never stable, and in a larger cell the defect may not keep it.", "The remaining notes are on the crystal's structure and ground state.", "At its size, the gap in r²SCAN+rVV10 is typically 20 to 40% too narrow, by our tests, and can be under half the real one."]}, "run_times": {"this_property": ["Our DFT code, r²SCAN single point, 2 runs (8 atoms): 4 s (50 k-points) and 9 s (210 k-points) on 4 vCPUs (Intel Xeon 6975P-C).", "Our DFT code, r²SCAN single point with band energies, 5 runs (8 atoms): from 5 s (50 k-points, bands at 6 k-points) to 11 s (50 k-points, bands at 35 k-points) on 4 vCPUs, summing to 38 s.", "Our DFT code, HSE06 single point with band energies (8 atoms, 72 k-points, bands at 8 k-points): 2.0 min on 16 vCPUs (AMD EPYC).", "Our DFT code, r²SCAN DFPT Γ-point phonons, permittivity and Born charges with their ground state (8 atoms, 120 k-points, 360-point k-mesh for the density and further k-points of its own for the field's response): 6.5 min on 4 vCPUs (Intel Xeon Platinum 8488C).", "pydefect, finite-size charge corrections, 19 runs: 2 to 3 s each on 4 vCPUs, summing to 41 s.", "Its runs, timed or not, include those on the perfect crystal, and any on an element, but not those behind its hull of competing phases."]}}